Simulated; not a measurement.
{"formula": "PbSnTe2", "space_group": "P4/mmm", "property": "orbital make-up of the electronic states", "method": {"name": "r²SCAN+rVV10, with Löwdin's projections of the states", "program": "our DFT code", "known_error": "In our tests on 61 crystals, our DFT code and VASP agreed within 0.05 eV on a centre and 1 point on a share nine times in ten, but another choice of orbitals often changes a share by 10 to 60% of itself, and typically moves a centre by 0.1 eV, or by 0.3 for an early metal's d and 0.7 for a metal's p."}, "notes": ["Our DFT code projects the states on free atoms' orbitals, made orthogonal by Löwdin's method, and our own script averages over energy, so counts and shares are approximate.", "A shell's centre is the mean energy of the middle 80% of its filled states, over all its element's atoms, and its marks are the means around their 10% and 90% points. Its count includes its share of the bonds, so a formally empty shell has one too.", "Energies are from the valence-band top, and states are counted down to −17 eV. A shell may have gaps between its marks, so its centre is a mean and needn't be a level. Weight in a distant band can pull a mark far out, and the centre too.", "The shares of the highest filled and the lowest empty state are means over any states that are degenerate with them. Those within 0.3 eV can differ, since a flatter band nearby can outweigh that state.", "The rest of the states lies in shells that aren't named, such as most elements' outer s, or in no orbital, as between the atoms.", "These states are calculated without spin–orbit coupling, which would split Pb 6p, Sn 5p and Te 5p, and could mix or swap the make-up of the band edges.", "The remaining notes are on the crystal's structure and ground state.", "Without spin–orbit coupling, the gap in r²SCAN+rVV10 of a compound of Pb, Bi or Po can be far wider than the real one, as it is in PbTe and Bi₂Te₃.", "With spin–orbit coupling a gap in r²SCAN+rVV10 is usually too narrow, so it needn't be nearer the real one than the gap without."], "caution": "Some of these results are doubtful; see the notes after them.", "values": {"filled_shells": {"Pb 6s": {"electrons_per_atom": 1.9, "centre_eV": -8.36, "lower_mark_eV": -11.1, "upper_mark_eV": -2.7}, "Pb 6p": {"electrons_per_atom": 1.8, "centre_eV": null, "lower_mark_eV": null, "upper_mark_eV": -2.0}, "Sn 5s": {"electrons_per_atom": 1.9, "centre_eV": -6.67, "lower_mark_eV": -9.4, "upper_mark_eV": -1.5}, "Sn 5p": {"electrons_per_atom": 1.9, "centre_eV": null, "lower_mark_eV": null, "upper_mark_eV": -1.7}, "Te 5s": {"electrons_per_atom": 1.8, "centre_eV": -11.64, "lower_mark_eV": -12.6, "upper_mark_eV": -8.1}, "Te 5p": {"electrons_per_atom": 4.4, "centre_eV": -3.03, "lower_mark_eV": -6.3, "upper_mark_eV": -1.3}}, "shares_within_0.3_eV_of_the_valence_band_top_percent": {"Te 5p": 47, "Sn 5s": 27, "Sn 5p": 21, "Pb 6p": 2, "Te 5s": 1, "the rest": 3}, "shares_within_0.3_eV_of_the_conduction_band_bottom_percent": {"Sn 5p": 58, "Pb 6p": 18, "Te 5s": 15, "Te 5p": 4, "Sn 5s": 1, "the rest": 4}, "shares_of_the_highest_filled_state_percent": {"Te 5p": 62, "Sn 5s": 36, "the rest": 3}, "shares_of_the_lowest_empty_state_percent": {"Sn 5p": 67, "Te 5s": 21, "Pb 6p": 8, "the rest": 4}}, "structure": {"cell": {"a": 4.537, "c": 6.414}, "sites": [["Pb", "1a", 0, 0, 0], ["Sn", "1d", 0.5, 0.5, 0.5], ["Te", "1b", 0, 0, 0.5], ["Te", "1c", 0.5, 0.5, 0]], "relaxed_in": "r²SCAN+rVV10", "starting_structure": "an ordered model of a disordered alloy, made by putting other elements into a structure from the Materials Project or the Crystallography Open Database and relaxing it with the learned potential PET-OMat"}, "ground_state": {"method": "r²SCAN+rVV10", "program": "our DFT code", "energy_above_hull_meV_per_atom": 8, "magnetic_order": "none"}, "notes_on_the_results": {"notes": ["Part of Pb 6p lies far down, among the s bands, which pull its lower mark down to −11.5 eV, and can pull its centre too, which comes out at −4.28 eV, so neither is given as a value.", "Part of Sn 5p lies far down, among the s bands, which pull its lower mark down to −10.6 eV, and can pull its centre too, which comes out at −4.00 eV, so neither is given as a value.", "At the valence-band top the band is so light that few k-points lie near it, so the shares within 0.3 eV of it may be off by 10 points."]}, "run_times": {"this_property": ["Our DFT code, r²SCAN+rVV10 single point with density of states (4 atoms, 245 k-points, 1,296-point k-mesh for the density of states): 15 s on 4 vCPUs (AMD EPYC)."]}}